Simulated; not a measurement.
{"formula": "CsRbGa2Cl8", "space_group": "R-3", "property": "band gap", "method": {"name": "HSE06, without phonons or spin–orbit coupling, but for the values that name the coupling", "program": "dft"}, "structure": {"cell": {"a": 6.777, "c": 28.083}, "sites": [["Cs", "3a", 0, 0, 0], ["Rb", "3b", 0, 0, 0.5], ["Ga", "6c", 0, 0, 0.2577], ["Cl", "6c", 0, 0, 0.3354], ["Cl", "18f", 0.0002, 0.4085, 0.4356]], "relaxed_in": "r²SCAN+rVV10", "starting_structure": "a calculated one from the Alexandria database"}, "values": {"band_gap_eV": 6.21, "gap_type": "direct", "valence_top_at": "Γ", "conduction_bottom_at": "Γ", "least_direct_gap_eV": 6.21, "band_gap_with_spin_orbit_eV": 6.19}, "ground_state": {"method": "r²SCAN+rVV10", "program": "dft", "energy_above_hull_meV_per_atom": 8, "band_gap_eV": 5.31, "magnetic_order": "none"}, "notes_on_the_results": {"notes": ["The gap with spin–orbit coupling is HSE06's, less the 0.02 eV that the coupling takes from the gap in r²SCAN on this structure."], "on_the_method": {"known_error": "In our tests on 19 halides to which it gave over 6 eV, HSE06 was 2 eV narrower than the measured gap on average."}}, "run_times": {"this_property": ["HSE06 single point with band energies (12 atoms, 16 k-points, bands at 2 k-points): 12 s on 16 vCPUs (Intel Xeon).", "r²SCAN single point, 2 runs (12 atoms): 4 s (32 k-points) and 7 s (108 k-points) on 4 vCPUs (AMD EPYC).", "r²SCAN single point with band energies (12 atoms, 32 k-points, bands at 50 k-points): 18 s on 16 vCPUs (Intel Xeon).", "r²SCAN single point with band energies (12 atoms, 32 k-points, bands at 3 k-points): 4 s on 4 vCPUs (AMD EPYC).", "r²SCAN+SOC single point with band energies (12 atoms, 32 k-points, with a search for the band edges over many further k-points): 4 s on 16 vCPUs (AMD EPYC).", "Together these used 10 vCPU-minutes.", "Of these, the runs added for a study of the band edges with spin–orbit coupling (methods run: r²SCAN, r²SCAN+SOC) used 6.9 vCPU-minutes.", "A calculation may also rest on runs that weren't added for it."]}}